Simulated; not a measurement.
{"formula": "Mn2WGe", "space_group": "I4/mmm", "property": "magnetocrystalline anisotropy and orbital moments", "method": {"name": "r²SCAN with spin–orbit coupling, in the projected form, by second variation, summed by tetrahedra", "program": "dft", "known_error": "On 20 ferromagnetic metals in our tests, given their measured structures and orders, it had the measured easy direction for 16 and the anisotropy constant within a factor of two for 10, but another order can reverse its sign. r²SCAN has no unique form for spins that can tilt. On 60 random magnets with small cells, in the DFT code but with smearing, older PAW data and coarser k-meshes, the spin–orbit part in its multicollinear form, which we trust less, differed from the projected form's by a median of 21%, and had the other sign for 6. In the projected form, second variation came within 10% of self-consistent runs for 56 of the 58 of those that had both."}, "notes": ["These values belong to the calculated collinear order, which may well not be the real one, and another order would have others.", "In the calculated order, spins are opposed in all of the Mn–Mn pairs at 2.64 Å and in none at 3.74 Å. The real crystal's pattern can be another.", "With so heavy an element, second variation can be a third off a self-consistent result.", "The remaining notes are on the crystal's structure and ground state.", "r²SCAN can give a metal moments that are too large, or that the real one lacks, and can choose the wrong order.", "r²SCAN's large moments on Mn made several metals' volumes over 5% too large in our tests."], "values": {"anisotropy_constant_MJ_per_m3": 1.19, "anisotropy_energy_meV_per_magnetic_atom": 0.21, "easy_axis": "c", "direction_is_clear_of_the_k_point_error": true, "orbital_moments_μB": {"spins along c": {"Mn": 0.02}, "spins along a": {"Mn": 0.046}}}, "structure": {"cell": {"a": 3.736, "c": 8.122}, "sites": [["Mn", "4d", 0, 0.5, 0.25], ["W", "2a", 0, 0, 0], ["Ge", "2b", 0, 0, 0.5]], "relaxed_in": "r²SCAN", "starting_structure": "a calculated one from the Alexandria database"}, "ground_state": {"method": "r²SCAN", "program": "dft", "energy_above_hull_meV_per_atom": 238, "magnetic_order": "antiferromagnetic"}, "notes_on_the_results": {"notes": ["Spin–orbit coupling is added to the collinear state by second variation. In r²SCAN the spin moments within atomic spheres are Mn ±3.34 μB.", "The easy axis is c. Spins at right angles to it, along a, cost 0.211 meV per magnetic atom more, so K = 1.19 MJ/m³, to within about 0.04 from the k-points and how they are summed.", "In meV per magnetic atom, the energy along a less that along c is made of +0.140 from spin–orbit coupling in second variation with smearing, +0.000 from removing the smearing and +0.071 from the dipolar fields between the atoms (without a sample's shape). Half the change in each element's spin–orbit energy is Mn +0.019, W −0.055, Ge +0.032. That splits what two elements cause together equally between them, and would add up to the first part if second order were exact. Here the shares add up to −0.004, which is far from it, so they are at best a rough guide to which element causes the anisotropy.", "Orbital moments are means over a site's atoms, projected on orthogonalised (Löwdin) atomic orbitals, in second variation, and positive where parallel to the atom's spin.", "The dipolar part is summed over the spin density of the run without spin–orbit coupling. It leaves out each atom's field on itself, taking an atom to be all the points that lie nearest to it.", "In its projected form, r²SCAN sees the spin density only along the direction that is being tested, so a tilt of the spins away from that direction has no exchange field.", "By the DFT code's own check, second variation's spin–orbit part may be off even in sign, through terms of higher order in the coupling or too coarse a k-mesh.", "The finest k-mesh has 11,664 points. The directions' energies are summed on it by tetrahedra, which have no smearing but converge more slowly with the k-mesh. The density, the spin and orbital moments and the elements' shares have a Gaussian smearing of 0.1 eV. The PAW data and the cutoff, of 528 eV, are the defaults of the DFT code.", "The anisotropy is for 0 K, and includes the dipolar energy. We haven't tested the orbital moments against measurements. The anisotropy belongs to the distorted crystal, and can be quite different in space group Fm-3m, with which the relaxation began.", "The remaining notes are on the crystal's structure and ground state.", "The crystal's relaxation began in space group Fm-3m with 4 atoms in the primitive cell, and didn't keep that symmetry."]}, "run_times": {"this_property": ["r²SCAN single point (8 atoms, 432 k-points, spin-polarised): 39 s on 4 vCPUs (Intel Xeon).", "NumPy and SciPy, dipolar sum over the spin density: 9 s on 4 vCPUs (Intel Xeon).", "r²SCAN single point with force-theorem magnetic anisotropy, continued from the converged state, 2 runs (8 atoms, 432 k-points, spin-polarised): 6.3 min (3,456-point k-mesh for the non-self-consistent bands) and 12 min (11,664-point k-mesh for the non-self-consistent bands) on 4 vCPUs (Intel Xeon).", "Together these used 78 vCPU-minutes."]}}